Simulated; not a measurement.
{"formula": "Ni(VO)2(PO4)2", "space_group": "P2_1/c", "property": "infrared spectrum", "method": {"name": "r²SCAN+U (U = 2.4 eV on Ni and 1 eV on V), from the harmonic vibrations at Γ and the Born charges, with those charges from Berry phases, and with the electronic permittivity in HSE06", "program": "dft", "known_error": "In our tests of r²SCAN on 200 measured infrared and Raman lines of 41 crystals, half of the frequencies were within 1.6% and nine in ten within 7%, soft ones worst, but no intensity was compared with a measurement; none of those tests was on a magnet."}, "notes": ["In our tests HSE06's electronic permittivity was 5% below the measured one in MnO, and 7 to 25% below PBEsol+U's in four oxides.", "By symmetry, the optical modes are 21Ag + 21Bg, seen in Raman spectra alone; and 23Au + 22Bu, seen in infrared spectra alone.", "Only a few kinds of bond are examined in naming a mode's motion, so it may also stretch others.", "The lines are at their harmonic, transverse frequencies. Stability away from Γ wasn't calculated. Intensities are areas, averaged over directions and for a mole of the formula as it's written. A relative one has the largest as 100, and is null where symmetry forbids the line. Brackets give the direction of the field that is absorbed. Only the main shares of the kinetic energy are given.", "The remaining notes are on the crystal's structure and ground state.", "In our tests on oxides, the gap in r²SCAN with a U missed measured ones by 0.5 eV on average, and was about as often too wide as too narrow.", "r²SCAN+U can choose the wrong magnetic order, or give one to a crystal that really has none."], "values": {"infrared_active_lines": 45, "strongest_line_cm-1": 792, "its_intensity_km_per_mol": 3594, "total_intensity_km_per_mol": 16857, "highest_polar_longitudinal_frequency_cm-1": 1212, "lines": [{"frequency_cm-1": 106, "symmetry": "Bg", "relative_intensity": null, "raman_active": true, "kinetic_energy": "O 93%"}, {"frequency_cm-1": 111, "symmetry": "Au (∥ b)", "relative_intensity": 0, "raman_active": false, "kinetic_energy": "O 56%, V 24%"}, {"frequency_cm-1": 124, "symmetry": "Ag", "relative_intensity": null, "raman_active": true, "kinetic_energy": "O 83%, V 17%"}, {"frequency_cm-1": 145, "symmetry": "Au (∥ b)", "relative_intensity": 0, "raman_active": false, "kinetic_energy": "O 41%, V 28%, Ni 20%"}, {"frequency_cm-1": 147, "symmetry": "Ag", "relative_intensity": null, "raman_active": true, "kinetic_energy": "O 52%, V 39%"}, {"frequency_cm-1": 154, "symmetry": "Bg", "relative_intensity": null, "raman_active": true, "kinetic_energy": "O 49%, V 29%, P 22%"}, {"frequency_cm-1": 163, "symmetry": "Ag", "relative_intensity": null, "raman_active": true, "kinetic_energy": "O 59%, V 25%, P 16%"}, {"frequency_cm-1": 163, "symmetry": "Au (∥ b)", "relative_intensity": 0, "raman_active": false, "kinetic_energy": "Ni 75%, O 17%"}, {"frequency_cm-1": 164, "symmetry": "Bu (⊥ b)", "relative_intensity": 0, "raman_active": false, "kinetic_energy": "O 49%, V 24%, Ni 21%"}, {"frequency_cm-1": 184, "symmetry": "Bu (⊥ b)", "relative_intensity": 1, "raman_active": false, "kinetic_energy": "Ni 61%, O 23%"}, {"frequency_cm-1": 185, "symmetry": "Au (∥ b)", "relative_intensity": 0, "raman_active": false, "kinetic_energy": "Ni 43%, O 41%"}, {"frequency_cm-1": 190, "symmetry": "Bg", "relative_intensity": null, "raman_active": true, "kinetic_energy": "O 70%, V 20%"}, {"frequency_cm-1": 192, "symmetry": "Bu (⊥ b)", "relative_intensity": 4, "raman_active": false, "kinetic_energy": "Ni 48%, O 47%"}, {"frequency_cm-1": 196, "symmetry": "Ag", "relative_intensity": null, "raman_active": true, "kinetic_energy": "O 55%, P 24%, V 20%"}, {"frequency_cm-1": 211, "symmetry": "Au (∥ b)", "relative_intensity": 0, "raman_active": false, "kinetic_energy": "O 79%"}, {"frequency_cm-1": 212, "symmetry": "Bg", "relative_intensity": null, "raman_active": true, "kinetic_energy": "O 76%, V 22%"}, {"frequency_cm-1": 216, "symmetry": "Bg", "relative_intensity": null, "raman_active": true, "kinetic_energy": "O 71%, P 28%"}, {"frequency_cm-1": 220, "symmetry": "Bu (⊥ b)", "relative_intensity": 2, "raman_active": false, "kinetic_energy": "O 64%, Ni 19%"}, {"frequency_cm-1": 240, "symmetry": "Au (∥ b)", "relative_intensity": 0, "raman_active": false, "kinetic_energy": "O 58%, Ni 23%"}, {"frequency_cm-1": 244, "symmetry": "Au (∥ b)", "relative_intensity": 0, "raman_active": false, "kinetic_energy": "O 56%, Ni 32%"}, {"frequency_cm-1": 245, "symmetry": "Bu (⊥ b)", "relative_intensity": 3, "raman_active": false, "kinetic_energy": "O 77%"}, {"frequency_cm-1": 253, "symmetry": "Ag", "relative_intensity": null, "raman_active": true, "kinetic_energy": "O 73%, V 19%"}, {"frequency_cm-1": 254, "symmetry": "Bg", "relative_intensity": null, "raman_active": true, "kinetic_energy": "V 58%, O 40%"}, {"frequency_cm-1": 262, "symmetry": "Bu (⊥ b)", "relative_intensity": 1, "raman_active": false, "kinetic_energy": "O 39%, V 32%, Ni 25%"}, {"frequency_cm-1": 267, "symmetry": "Ag", "relative_intensity": null, "raman_active": true, "kinetic_energy": "O 82%, V 16%"}, {"frequency_cm-1": 272, "symmetry": "Ag", "relative_intensity": null, "raman_active": true, "kinetic_energy": "V 50%, O 46%"}, {"frequency_cm-1": 273, "symmetry": "Bg", "relative_intensity": null, "raman_active": true, "kinetic_energy": "O 80%"}, {"frequency_cm-1": 274, "symmetry": "Bu (⊥ b)", "relative_intensity": 0, "raman_active": false, "kinetic_energy": "O 51%, Ni 38%"}, {"frequency_cm-1": 276, "symmetry": "Au (∥ b)", "relative_intensity": 0, "raman_active": false, "kinetic_energy": "O 67%, Ni 17%"}, {"frequency_cm-1": 302, "symmetry": "Au (∥ b)", "relative_intensity": 2, "raman_active": false, "kinetic_energy": "O 89%"}, {"frequency_cm-1": 306, "symmetry": "Bu (⊥ b)", "relative_intensity": 0, "raman_active": false, "kinetic_energy": "O 75%"}, {"frequency_cm-1": 307, "symmetry": "Ag", "relative_intensity": null, "raman_active": true, "kinetic_energy": "O 73%, P 21%"}, {"frequency_cm-1": 327, "symmetry": "Bg", "relative_intensity": null, "raman_active": true, "kinetic_energy": "O 82%"}, {"frequency_cm-1": 333, "symmetry": "Bu (⊥ b)", "relative_intensity": 0, "raman_active": false, "kinetic_energy": "O 66%, P 17%"}, {"frequency_cm-1": 336, "symmetry": "Ag", "relative_intensity": null, "raman_active": true, "kinetic_energy": "O 81%, V 15%"}, {"frequency_cm-1": 341, "symmetry": "Bg", "relative_intensity": null, "raman_active": true, "kinetic_energy": "O 93%"}, {"frequency_cm-1": 350, "symmetry": "Au (∥ b)", "relative_intensity": 0, "raman_active": false, "kinetic_energy": "O 63%, Ni 16%"}, {"frequency_cm-1": 357, "symmetry": "Bu (⊥ b)", "relative_intensity": 5, "raman_active": false, "kinetic_energy": "O 87%"}, {"frequency_cm-1": 360, "symmetry": "Bu (⊥ b)", "relative_intensity": 17, "raman_active": false, "kinetic_energy": "O 50%, V 42%"}, {"frequency_cm-1": 365, "symmetry": "Bg", "relative_intensity": null, "raman_active": true, "kinetic_energy": "V 50%, O 48%"}, {"frequency_cm-1": 369, "symmetry": "Ag", "relative_intensity": null, "raman_active": true, "kinetic_energy": "O 71%, V 18%"}, {"frequency_cm-1": 373, "symmetry": "Bu (⊥ b)", "relative_intensity": 19, "raman_active": false, "kinetic_energy": "O 73%"}, {"frequency_cm-1": 374, "symmetry": "Au (∥ b)", "relative_intensity": 0, "raman_active": false, "kinetic_energy": "O 60%, Ni 22%, V 16%"}, {"frequency_cm-1": 395, "symmetry": "Ag", "relative_intensity": null, "raman_active": true, "kinetic_energy": "O 97%"}, {"frequency_cm-1": 396, "symmetry": "Au (∥ b)", "relative_intensity": 3, "raman_active": false, "kinetic_energy": "O 69%, V 25%"}, {"frequency_cm-1": 417, "symmetry": "Bg", "relative_intensity": null, "raman_active": true, "kinetic_energy": "O 76%, V 23%"}, {"frequency_cm-1": 423, "symmetry": "Au (∥ b)", "relative_intensity": 26, "raman_active": false, "kinetic_energy": "O 49%, V 45%"}, {"frequency_cm-1": 424, "symmetry": "Ag", "relative_intensity": null, "raman_active": true, "kinetic_energy": "O 72%, V 27%"}, {"frequency_cm-1": 428, "symmetry": "Bu (⊥ b)", "relative_intensity": 26, "raman_active": false, "kinetic_energy": "O 77%, V 21%"}, {"frequency_cm-1": 429, "symmetry": "Bg", "relative_intensity": null, "raman_active": true, "kinetic_energy": "O 82%, V 17%"}, {"frequency_cm-1": 430, "symmetry": "Au (∥ b)", "relative_intensity": 0, "raman_active": false, "kinetic_energy": "O 76%, V 20%"}, {"frequency_cm-1": 462, "symmetry": "Ag", "relative_intensity": null, "raman_active": true, "kinetic_energy": "O 93%"}, {"frequency_cm-1": 462, "symmetry": "Au (∥ b)", "relative_intensity": 3, "raman_active": false, "kinetic_energy": "O 83%"}, {"frequency_cm-1": 479, "symmetry": "Bu (⊥ b)", "relative_intensity": 5, "raman_active": false, "kinetic_energy": "O 79%"}, {"frequency_cm-1": 480, "symmetry": "Bg", "relative_intensity": null, "raman_active": true, "kinetic_energy": "O 80%"}, {"frequency_cm-1": 557, "symmetry": "Au (∥ b)", "relative_intensity": 1, "raman_active": false, "kinetic_energy": "O 61%, P 28%"}, {"frequency_cm-1": 563, "symmetry": "Bg", "relative_intensity": null, "raman_active": true, "kinetic_energy": "O 63%, P 33%"}, {"frequency_cm-1": 563, "symmetry": "Ag", "relative_intensity": null, "raman_active": true, "kinetic_energy": "O 63%, P 26%"}, {"frequency_cm-1": 570, "symmetry": "Bu (⊥ b)", "relative_intensity": 0, "raman_active": false, "kinetic_energy": "O 59%, P 28%"}, {"frequency_cm-1": 608, "symmetry": "Bu (⊥ b)", "relative_intensity": 5, "raman_active": false, "kinetic_energy": "O 60%, P 31%"}, {"frequency_cm-1": 617, "symmetry": "Au (∥ b)", "relative_intensity": 0, "raman_active": false, "kinetic_energy": "O 65%, P 33%"}, {"frequency_cm-1": 618, "symmetry": "Ag", "relative_intensity": null, "raman_active": true, "kinetic_energy": "O 62%, P 27%"}, {"frequency_cm-1": 626, "symmetry": "Bg", "relative_intensity": null, "raman_active": true, "kinetic_energy": "O 69%, P 29%"}, {"frequency_cm-1": 627, "symmetry": "Ag", "relative_intensity": null, "raman_active": true, "kinetic_energy": "O 70%, P 25%"}, {"frequency_cm-1": 630, "symmetry": "Au (∥ b)", "relative_intensity": 4, "raman_active": false, "kinetic_energy": "O 68%, P 26%"}, {"frequency_cm-1": 633, "symmetry": "Bu (⊥ b)", "relative_intensity": 0, "raman_active": false, "kinetic_energy": "O 70%, P 24%"}, {"frequency_cm-1": 651, "symmetry": "Bg", "relative_intensity": null, "raman_active": true, "kinetic_energy": "O 69%, P 21%"}, {"frequency_cm-1": 792, "symmetry": "Bu (⊥ b)", "relative_intensity": 100, "raman_active": false, "kinetic_energy": "O 81%, V 17%"}, {"frequency_cm-1": 798, "symmetry": "Ag", "relative_intensity": null, "raman_active": true, "kinetic_energy": "O 81%, V 16%"}, {"frequency_cm-1": 895, "symmetry": "Bg", "relative_intensity": null, "raman_active": true, "kinetic_energy": "O 70%, V 20%"}, {"frequency_cm-1": 896, "symmetry": "Au (∥ b)", "relative_intensity": 0, "raman_active": false, "kinetic_energy": "O 73%, V 23%"}, {"frequency_cm-1": 961, "symmetry": "Ag", "relative_intensity": null, "raman_active": true, "kinetic_energy": "O 62%, P 37%", "motion": "stretches P–O"}, {"frequency_cm-1": 966, "symmetry": "Au (∥ b)", "relative_intensity": 43, "raman_active": false, "kinetic_energy": "O 63%, P 37%", "motion": "stretches P–O"}, {"frequency_cm-1": 975, "symmetry": "Bu (⊥ b)", "relative_intensity": 36, "raman_active": false, "kinetic_energy": "O 74%, P 26%", "motion": "stretches P–O"}, {"frequency_cm-1": 995, "symmetry": "Bu (⊥ b)", "relative_intensity": 75, "raman_active": false, "kinetic_energy": "O 62%, P 37%", "motion": "stretches P–O"}, {"frequency_cm-1": 996, "symmetry": "Bg", "relative_intensity": null, "raman_active": true, "kinetic_energy": "O 73%, P 25%", "motion": "stretches P–O"}, {"frequency_cm-1": 1001, "symmetry": "Au (∥ b)", "relative_intensity": 1, "raman_active": false, "kinetic_energy": "O 71%, P 28%", "motion": "stretches P–O"}, {"frequency_cm-1": 1018, "symmetry": "Bg", "relative_intensity": null, "raman_active": true, "kinetic_energy": "O 78%, P 20%", "motion": "stretches P–O"}, {"frequency_cm-1": 1020, "symmetry": "Ag", "relative_intensity": null, "raman_active": true, "kinetic_energy": "O 74%, P 24%", "motion": "stretches P–O"}, {"frequency_cm-1": 1044, "symmetry": "Ag", "relative_intensity": null, "raman_active": true, "kinetic_energy": "O 69%, P 30%", "motion": "stretches P–O"}, {"frequency_cm-1": 1045, "symmetry": "Au (∥ b)", "relative_intensity": 2, "raman_active": false, "kinetic_energy": "O 85%", "motion": "stretches P–O"}, {"frequency_cm-1": 1050, "symmetry": "Bu (⊥ b)", "relative_intensity": 30, "raman_active": false, "kinetic_energy": "O 87%", "motion": "stretches P–O"}, {"frequency_cm-1": 1062, "symmetry": "Bg", "relative_intensity": null, "raman_active": true, "kinetic_energy": "O 62%, P 37%", "motion": "stretches P–O"}, {"frequency_cm-1": 1067, "symmetry": "Ag", "relative_intensity": null, "raman_active": true, "kinetic_energy": "O 79%, P 21%", "motion": "stretches P–O"}, {"frequency_cm-1": 1100, "symmetry": "Bg", "relative_intensity": null, "raman_active": true, "kinetic_energy": "O 76%, P 23%", "motion": "stretches P–O"}, {"frequency_cm-1": 1138, "symmetry": "Au (∥ b)", "relative_intensity": 30, "raman_active": false, "kinetic_energy": "O 68%, P 31%", "motion": "stretches P–O"}, {"frequency_cm-1": 1146, "symmetry": "Bu (⊥ b)", "relative_intensity": 19, "raman_active": false, "kinetic_energy": "O 66%, P 34%", "motion": "stretches P–O"}]}, "structure": {"cell": {"a": 6.331, "b": 7.277, "c": 7.358, "beta": 89.92}, "sites": [["Ni", "2a", 0, 0, 0], ["V", "4e", 0.2568, 0.22, 0.3298], ["P", "4e", 0.2516, 0.6232, 0.127], ["O", "4e", 0.0585, 0.7469, 0.6211], ["O", "4e", 0.2224, 0.0042, 0.794], ["O", "4e", 0.2287, 0.1596, 0.1141], ["O", "4e", 0.2615, 0.5088, 0.9542], ["O", "4e", 0.4454, 0.7458, 0.1467]], "relaxed_in": "r²SCAN+U (U = 2.4 eV on Ni and 1 eV on V)", "starting_structure": "a calculated one from the Materials Project"}, "ground_state": {"method": "r²SCAN+U", "program": "dft", "energy_above_hull_meV_per_atom": 0, "magnetic_order": "antiferromagnetic"}, "notes_on_the_results": {"notes": ["The Born charges, as means over directions and each element's atoms, are 2.24 for Ni, 4.49 for V, 4.46 for P and −2.02 for O. A line's dipole needn't follow from the mean Born charges, since their principal values run from 3.48 to 5.81 for V and from −4.10 to −0.72 for O."]}, "run_times": {"this_property": ["r²SCAN+U finite-difference Γ-point phonons with their ground state (60 atoms, 24 k-points, spin-polarised): 28 min on 16 vCPUs (AMD EPYC).", "r²SCAN+U single point with Berry-phase polarisation, 46 runs (60 atoms, 48 k-points, spin-polarised): 39 s to 3.1 min each on 16 vCPUs (AMD EPYC), summing to 96 min.", "HSE06 single point (60 atoms, 8 k-points, spin-polarised): 22 min on 16 vCPUs (AMD EPYC).", "HSE06 DFPT permittivity and Born charges with their ground state (60 atoms, 8 k-points, further k-points of its own for the field's response, spin-polarised): 22 min on 32 vCPUs (AMD EPYC).", "Together these used 51 vCPU-hours."]}}